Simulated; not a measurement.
{"formula": "Cd2OS", "space_group": "I-42d", "property": "Seebeck coefficient against doping and temperature", "of": {"carriers": "holes"}, "method": {"name": "Boltzmann equation at a constant relaxation time, on r²SCAN's bands with spin–orbit coupling", "program": "The DFT code and BoltzTraP2 26.3.1", "known_error": "In our tests on 18 doped crystals with gaps under 1 eV in r²SCAN, it missed 76 measured coefficients by 24 μV/K in the median, and nine in ten by under 100."}, "notes": ["BoltzTraP2 interpolated the bands from 123 k-points that symmetry leaves distinct, and misses further points near the edges by about 1 meV.", "Each mass is that of one parabolic band with as many holes and the same conductivity or Seebeck coefficient. Those are of the holes alone, and count the undoped crystal's own among them.", "The values without an axis are for grains of all orientations side by side.", "While one sign of carrier conducts, the coefficient depends on how the relaxation time changes with energy, and not on its length. The second set of values has scattering in proportion to the density of states, which in doped crystals missed measurements by more, nearly always falling short, and sometimes had the wrong sign.", "Doping only moves the Fermi level in the static crystal's bands, which is crude at 10²¹ per cm³. Phonon drag and polarons are left out, and whether the crystal can be so doped or so heated isn't calculated.", "The remaining notes are on the crystal's structure and ground state.", "The gap of an oxide of Zn, Cd, In or tetravalent Sn in r²SCAN is often half the real one."], "caution": "Some of these results are doubtful; see the notes after them.", "structure": {"cell": {"a": 5.477, "c": 10.806}, "sites": [["Cd", "8d", 0.1973, 0.25, 0.125], ["O", "4a", 0, 0, 0], ["S", "4b", 0, 0, 0.5]], "relaxed_in": "r²SCAN", "starting_structure": "a calculated one from the Alexandria database"}, "values": {"net_doping_per_cm3": [1e+18, 1e+19, 1e+20, 1e+21], "seebeck_coefficient_microvolt_per_K": {"300 K": [534, 340, 179, 89], "600 K": [660, 494, 306, 155], "900 K": [-184, 490, 377, 200]}, "seebeck_coefficient_with_scattering_by_density_of_states_microvolt_per_K": {"300 K": [425, 233, 78, 30], "600 K": [-157, 352, 183, 67], "900 K": [-370, -386, 205, 107]}, "seebeck_coefficient_by_axis_microvolt_per_K": {"a": {"300 K": [587, 392, 213, 92], "600 K": [679, 517, 324, 156], "900 K": [-196, 492, 382, 198]}, "c": {"300 K": [495, 302, 143, 85], "600 K": [636, 464, 281, 155], "900 K": [-164, 488, 369, 204]}}, "conductivity_over_relaxation_time_1e18_per_ohm_m_s": {"300 K": [0.026, 0.25, 2.1, 16], "600 K": [0.019, 0.18, 1.7, 15], "900 K": [0.1, 0.16, 1.5, 14]}, "conductivity_over_relaxation_time_by_axis_1e18_per_ohm_m_s": {"a": {"300 K": [0.016, 0.16, 1.6, 16], "600 K": [0.016, 0.16, 1.5, 15], "900 K": [0.096, 0.15, 1.4, 13]}, "c": {"300 K": [0.045, 0.43, 3.0, 16], "600 K": [0.024, 0.23, 2.1, 16], "900 K": [0.11, 0.19, 1.7, 15]}}, "undoped_seebeck_coefficient_microvolt_per_K": {"600 K": -453, "900 K": -300}, "undoped_seebeck_coefficient_with_scattering_by_density_of_states_microvolt_per_K": {"600 K": -515, "900 K": -323}, "undoped_seebeck_coefficient_by_axis_microvolt_per_K": {"a": {"600 K": -466, "900 K": -306}, "c": {"600 K": -430, "900 K": -290}}, "undoped_conductivity_over_relaxation_time_1e18_per_ohm_m_s": {"600 K": 0.0094, "900 K": 0.15}, "undoped_conductivity_over_relaxation_time_by_axis_1e18_per_ohm_m_s": {"a": {"600 K": 0.009, "900 K": 0.15}, "c": {"600 K": 0.01, "900 K": 0.16}}, "undoped_carriers_of_each_sign_per_cm3": {"600 K": 4.3e+16, "900 K": 7.9e+17}, "fermi_level_below_the_valence_band_top_eV": {"300 K": [-0.09, -0.03, 0.04, 0.16], "600 K": [-0.27, -0.15, -0.02, 0.13], "900 K": [-0.45, -0.29, -0.11, 0.09]}, "conductivity_mass_in_electron_masses": {"300 K": [1.1, 1.1, 1.3, 1.8], "600 K": [1.6, 1.6, 1.6, 1.9], "900 K": [1.9, 1.9, 1.9, 2.1]}, "seebeck_mass_in_electron_masses": {"300 K": [1.4, 1.4, 1.7, 3.2], "600 K": [2.3, 2.3, 2.5, 3.2], "900 K": [2.9, 2.9, 2.9, 3.2]}, "highest_power_factor_over_relaxation_time_1e10_W_per_m_K2_s": {"300 K": 13, "600 K": 36, "900 K": 55}, "doping_at_that_power_factor_per_cm3": {"300 K": 1e+21, "600 K": 1e+21, "900 K": 1e+21}, "seebeck_coefficient_at_that_power_factor_microvolt_per_K": {"300 K": 89, "600 K": 155, "900 K": 200}, "with_a_coefficient_of_at_least_100_microvolt_per_K": {"highest_power_factor_over_relaxation_time_1e10_W_per_m_K2_s": {"300 K": 11}, "doping_at_that_power_factor_per_cm3": {"300 K": 7e+20}, "seebeck_coefficient_at_that_power_factor_microvolt_per_K": {"300 K": 101}}, "gap_of_these_bands_eV": 0.65}, "ground_state": {"method": "r²SCAN", "program": "dft", "energy_above_hull_meV_per_atom": 72, "magnetic_order": "none"}, "notes_on_the_results": {"notes": ["The undoped crystal's own electrons and holes change the coefficient by 10 μV/K or more up to 10¹⁸ per cm³ at 600 K and up to 10¹⁹ at 900 K, and the second set's often at heavier doping and lower temperature too. Those values, of which some even have their sign reversed, hang on the gap, and on giving electrons and holes the same relaxation time. r²SCAN usually makes a gap too narrow. HSE06 gives these bands a gap of 1.33 eV.", "The bands have a gap of 0.65 eV, against a gap of 0.65 eV without spin–orbit coupling.", "Within 0.3 eV of their top, the valence bands have maxima at Γ (one valley) and at Γ (one valley, shared by 2 bands, 0.15 eV lower).", "The undoped values hang on the gap, and the coefficient above all on the assumption that electrons and holes have the same relaxation time. At 600 K they hold only for a perfect crystal, since a real one's defects can outnumber so few carriers. At 300 K the gap is too wide for the sums to give them.", "The highest power factor is sought among the dopings of 10¹⁷ to 10²¹ per cm³ that give the coefficient the carriers' own sign, and leave the Fermi level within 0.5 eV of the gap. At 300, 600 and 900 K it is still rising at one of those limits. At 300 K its coefficient is under 100 μV/K in size, so the carriers' own conduction of heat would leave a poor thermoelectric."]}, "run_times": {"this_property": ["r²SCAN+SOC single point with band energies, 2 runs (8 atoms, 147 k-points): 9 s (bands at 30 k-points) and 14 s (bands at 15 k-points) on 16 vCPUs.", "r²SCAN+SOC single point with band energies, 2 runs (8 atoms, 147 k-points): 49 s (bands at 28 k-points) and 93 s (bands at 74 k-points) on 4 vCPUs (Intel Xeon).", "BoltzTraP2, band interpolation and Boltzmann transport (8 atoms, 14 bands, 123 irreducible k-points): 12 s on 4 vCPUs (AMD EPYC).", "BoltzTraP2, band interpolation and search for valleys (8 atoms, 14 bands, 123 irreducible k-points): 9 s on 4 vCPUs (AMD EPYC).", "Together these used 17 vCPU-minutes."]}}